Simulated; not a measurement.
{"formula": "CaHf4Ir5", "space_group": "P4/mmm", "property": "electric field gradients and quadrupole couplings", "method": {"name": "r²SCAN", "program": "dft", "known_error": "These runs use's own PAW data, which differ from the ground state's."}, "notes": ["The gradients are for atoms at rest. Vzz is the tensor's principal value of largest size. A coupling is the size of eQVzz/h, for the isotope's tabulated quadrupole moment Q (Stone, IAEA, INDC(NDS)-0833, 2021). A site's number counts its element's sites in the structure's order.", "Spin–orbit coupling is left out, which can move the gradients at and beside Hf and Ir. In our tests it moved some heavy elements' by next to nothing, and Bi's in Bi₂Se₃ by over half."], "caution": "Some of these results are doubtful; see the notes after them.", "values": {"sites": {"Ca": {"Vzz_1e21_V_per_m2": -2.8, "asymmetry": 0.0, "isotope": "43Ca", "quadrupole_coupling_size_MHz": 2.77, "highest_NQR_line_MHz": 0.593}, "Hf1": {"Vzz_1e21_V_per_m2": 2.71, "asymmetry": 0.0, "isotope": "177Hf", "quadrupole_coupling_size_MHz": 221, "highest_NQR_line_MHz": 47.3}, "Hf2": {"Vzz_1e21_V_per_m2": 2.09, "asymmetry": 0.0, "isotope": "177Hf", "quadrupole_coupling_size_MHz": 170, "highest_NQR_line_MHz": 36.4}, "Ir1": {"Vzz_1e21_V_per_m2": -3.45, "asymmetry": 0.0, "Vzz_axis": "along c", "isotope": "191Ir", "quadrupole_coupling_size_MHz": 68.1, "highest_NQR_line_MHz": 34.1}, "Ir2": {"Vzz_1e21_V_per_m2": -5.72, "asymmetry": 0.0, "Vzz_axis": "along c", "isotope": "191Ir", "quadrupole_coupling_size_MHz": 113, "highest_NQR_line_MHz": 56.5}, "Ir3": {"Vzz_1e21_V_per_m2": -4.97, "asymmetry": 0.0, "Vzz_axis": "along c", "isotope": "191Ir", "quadrupole_coupling_size_MHz": 98.0, "highest_NQR_line_MHz": 49.0}}}, "structure": {"cell": {"a": 3.248, "c": 17.204}, "sites": [["Ca", "1a", 0, 0, 0], ["Hf", "2g", 0, 0, 0.2093], ["Hf", "2g", 0, 0, 0.4044], ["Ir", "1d", 0.5, 0.5, 0.5], ["Ir", "2h", 0.5, 0.5, 0.1264], ["Ir", "2h", 0.5, 0.5, 0.313]], "relaxed_in": "r²SCAN", "starting_structure": "a calculated one from the Alexandria database"}, "ground_state": {"method": "r²SCAN", "program": "dft", "energy_above_hull_meV_per_atom": 45, "magnetic_order": "none"}, "notes_on_the_results": {"notes": ["At Ir1, a coarser mesh of k-points changes the gradient by 11%.", "At Ir3, a coarser mesh of k-points changes the gradient by 6%.", "By Löwdin's projections in the DFT code, Ir1's d orbitals hold 8.02 electrons, and dxy + dx²−y² − (dxz + dyz)/2 − dz² is +0.03, with z along the axis of Vzz; Ir2's d orbitals hold 8.08 electrons, and dxy + dx²−y² − (dxz + dyz)/2 − dz² is −0.19, with z along the axis of Vzz; Ir3's d orbitals hold 8.03 electrons, and dxy + dx²−y² − (dxz + dyz)/2 − dz² is −0.01, with z along the axis of Vzz. These counts move charge from anions to cations, so they compare only between sites with like neighbours, and to about 0.03 electron. A positive imbalance makes Vzz more positive, but uneven p orbitals, which aren't counted, often outweigh it.", "The gradient at Ir1, Ir2 and Ir3 is less sure than the known error says.", "At Ca, Hf1 and Hf2, a coarser mesh of k-points may change the gradient by up to a quarter, or by 0.04 × 10²¹ V/m² where it is small."]}, "run_times": {"this_property": ["r²SCAN single point with electric field gradients (10 atoms, 2,166 k-points): 69 s on 4 vCPUs (Intel Xeon).", "r²SCAN single point with electric field gradients on a coarser k-mesh as a check (10 atoms, 1,024 k-points): 2.4 min on 4 vCPUs (Intel Xeon).", "r²SCAN single point (10 atoms, 484 k-points): 55 s on 4 vCPUs (Intel Xeon).", "Together these used 18 vCPU-minutes."]}}